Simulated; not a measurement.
{"formula": "CsMnAcBr6", "space_group": "P-31c", "property": "Bader charges", "method": {"name": "r²SCAN+U+rVV10 (U = 1.7 eV on Mn), with Bader's analysis of the density", "program": "our DFT code", "known_error": "In our tests on over 100 crystals, our DFT code's and VASP's mean charges of an element differed by 0.01 e in the median, and by about 0.3 e at most, in perchlorates, where our DFT code's match a calculation with all the electrons."}, "notes": ["A Bader charge is not an oxidation state: in a salt it's usually smaller, and in an alloy it also counts how the atoms share the space.", "Our own script averages the atoms' charges, and gives any maximum of the density on a bond between two like atoms of a non-metal or metalloid to those atoms.", "The values leave out spin–orbit coupling.", "The remaining notes are on the crystal's structure and ground state.", "In our tests on five chlorides and bromides, the gap in r²SCAN with a U was up to 1.5 eV too narrow.", "r²SCAN+U+rVV10 can choose the wrong magnetic order, or give one to a crystal that really has none."], "caution": "The crystal's structure or ground state is in some doubt; see the notes after the results.", "values": {"mean_charges_e": {"Cs": 0.87, "Mn": 1.37, "Ac": 2.18, "Br": -0.74}, "mean_basin_volumes_Å3": {"Cs": 40.4, "Mn": 12.5, "Ac": 25.9, "Br": 43.0}}, "structure": {"cell": {"a": 7.483, "c": 15.306}, "sites": [["Cs", "2b", 0, 0, 0], ["Mn", "2c", "1/3", "2/3", 0.25], ["Ac", "2d", "2/3", "1/3", 0.25], ["Br", "12i", 0.0329, 0.3889, 0.1434]], "relaxed_in": "r²SCAN+U+rVV10 (U = 1.7 eV on Mn)", "starting_structure": "a calculated one from the Alexandria database"}, "ground_state": {"method": "r²SCAN+U+rVV10", "program": "our DFT code", "energy_above_hull_meV_per_atom": 119, "magnetic_order": "ferromagnetic", "kind_of_order_is_decided_in_this_method": false}, "notes_on_the_results": {"notes": ["The basins leave out 9% of the cell, where the density is under 0.001 electrons per bohr³.", "The remaining notes are on the crystal's structure and ground state.", "The magnetic order is undecided, since the lowest states are too close to rank with confidence. The spins lie 7.5 Å or more apart and hardly couple, so they would be paramagnetic at all but the lowest temperatures.", "The gap depends on the order: in r²SCAN+U+rVV10 and on the same k-points, another state, with opposed spins and no net moment, has a gap that is 0.13 eV wider."]}, "run_times": {"this_property": ["Our DFT code, r²SCAN+U+rVV10 single point with Bader charges (18 atoms, 75 k-points, spin-polarised): 94 s on 16 vCPUs (Intel Xeon)."]}}